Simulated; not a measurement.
{"property": "adsorption energy", "adsorbate": "SiCl2", "adsorbate_name": "silicon dichloride", "adsorbate_formula": "Cl2Si", "surface": "bare W(110)", "series": ["Adsorption of SiCl2 on the close-packed faces of bare metals, changing the metal", "Adsorption of SiCl2 on the metals, nitrides and oxides that meet in selective deposition, changing the surface"], "definition": "The energy of the slab with one adsorbate, less those of the relaxed clean slab and the free adsorbate, so that a negative one means binding. It has no zero-point, thermal or spin–orbit term.", "method": "Plane-wave PAW DFT, with a dipole correction and Gaussian smearing of 0.2 eV, extrapolated to none. r²SCAN+rVV10 relaxed the slabs at a cutoff of 570 eV with a Γ-centred 3×3 mesh. rev-vdW-DF2 and vdW-DF2 each relaxed the lowest structure and its references again, with no search of its own (so a looser form may be lower in it) and with the slab scaled to its own lattice, at 510 eV (570 for vdW-DF2). The free adsorbate is in a box, at Γ with 0.01 eV of smearing. The DFT code's cutoffs are the middle of a smooth edge, and its single points have its search for lower electronic states. The slab's runs have no spin.", "slab": "The slab was cut from the bulk crystal, with 4 atomic layers. The lowest 2 are held at the bulk's places. Its cell has 64 W, and one adsorbate on one side, which is 0.88 per nm².", "search": "The learned potential PET-MAD with D3 and another learned potential proposed poses from 208 starts and 24 further moves. DFT took a few steps in 12 trials, and went on to relax 2. The search was for the whole molecule, and didn't look for its reactions, whose products may lie much lower. Starts were put in contact, so a barrier may lie between the gas and a structure here.", "known_errors": "Against 21 measured energies of atoms, CH₃, CO and NO on late transition metals, most at a higher coverage than ours, r²SCAN+rVV10 failed our check. It missed them by 0.55 eV on average (23% of their mean), always binding too strongly, and changes between like cases by 0.14 eV (38%). The other methods' errors in the energies were 20% in rev-vdW-DF2, 8% in vdW-DF2 and 8% in RPBE. For CO and NO alone r²SCAN+rVV10's error was 51%, and it put CO on another site on 4 of 5 metals where it is measured on top. None of those adsorbates had Cl or Si. Against the RPA on its own structures, on Cu, Ru, Mo and TiN, r²SCAN+rVV10 bound molecules more strongly by 0.42 eV on average (44%, in 38 cases), and atoms and radicals by 0.45 eV (12%, in 17). rev-vdW-DF2 did so by 21% and 13%. In 70 random cases, two searches that were at least as thorough as this one differed by over 0.05 eV in five (by up to 1.2 eV, or about 50%), and in a sixth only one of them found a minimum with the molecule whole. So a lower structure is missed in a few per cent or more. In 25 cases, 1.3 to 2 times the area moved the energy by 0.02 eV on average (1%), and 0.19 at most. On ten metallic faces two more held layers moved CO's and O's energies by 0.06 eV on average (2%), and by 0.13 at most.", "adsorption_energy_eV": {"r²SCAN+rVV10": -3.57, "rev-vdW-DF2": -3.08, "vdW-DF2": -2.01}, "agreement": "The 3 functionals agree on the sign. They span 1.56 eV, or 44% of r²SCAN+rVV10's value.", "lower_product_from_another_start": {"about": "So in r²SCAN+rVV10 the whole adsorbate is at best metastable. The barrier to this wasn't calculated and may be high, and other products may lie lower.", "binding": "It is split into ClSi (bonded to the surface's W) and Cl (bonded to the surface's W). Within the adsorbate 1 Si–Cl bond opened.", "energy_from_the_same_zero_eV": {"r²SCAN+rVV10": -4.93, "rev-vdW-DF2": -4.26, "vdW-DF2": -3.12}}, "in_r²SCAN+rVV10": {"geometry": {"about": "A bond here is a distance within 0.4 Å of the sum of two covalent radii, or 0.3 Å with H.", "binding": "Its Si is bonded to 3 W of the surface; 2 of its Cl are each bonded to 1 W of the surface.", "bonds_to_the_surface": {"adsorbate Si (which had bonds to 2 Cl) to surface W": {"ang": [2.4, 2.64, 2.73], "bond_index_ICOBI": [0.7, 0.35, 0.32]}, "adsorbate Cl (which had bonds to 1 Si) to surface W": {"ang": [2.64, 2.66], "bond_index_ICOBI": [0.28, 0.27]}}, "height_of_its_lowest_Si_over_the_outermost_W_ang": 1.96, "its_most_changed_bonds_free_and_adsorbed_ang": {"Si–Cl": [[2.079, 2.211], [2.08, 2.169]]}, "angles_free_and_adsorbed_deg": {"at its bonded Si": [[101.5], [96.4]]}, "largest_move_in_the_slab_but_for_H_ang": {"W": 0.09}, "shortest_distance_to_its_periodic_images_ang": 7.7}, "parts_of_the_energy_eV": {"straining_the_slab": 0.15, "straining_the_adsorbate": 0.19, "joining_the_two_in_those_shapes": -3.91}, "rVV10's_term_within_the_whole_eV": -0.46, "bader_charges_e": {"net_on_the_adsorbate's_atoms": -0.68, "at_its_closest_bonds_before_and_after": {"adsorbate Si (which had bonds to 2 Cl)": [1.51, 0.76], "adsorbate Cl (which had bonds to 1 Si)": [-0.76, -0.73], "surface W": [-0.06, 0.01]}}, "dipole_of_the_free_adsorbate_debye": 0.78, "work_function_clean_and_covered_eV": [4.99, 4.76], "d_band_centre_of_the_clean_site_from_the_fermi_level_eV": {"W": 0.0}, "vibrations": {"about": "Harmonic and unscaled. The slab is fixed but for atoms bonded to the adsorbate (unless 6.5 or more times as heavy as their partner), so some modes are partly the slab's. The zero-point change is with all of it fixed. The adsorbed list has only modes with over 12% of their kinetic energy on the adsorbate. Modes against the surface are rough, and those under 100 cm⁻¹ aren't listed.", "free_per_cm": [509, 504, 197], "adsorbed_per_cm": [445, 351, 267, 190, 168, 160, 141, 137, 123, 121, 113], "change_of_zero_point_energy_on_adsorption_eV": 0.04}, "structure": {"about": "In Å, from the slab's nearest atom, with z along the outward normal.", "cell_ang": [[10.951, 0.0, 0.0], [-3.65, 10.325, 0.0], [0.0, 0.0, 28.0]], "adsorbate": ["Si 0.38 1.38 1.93", "Cl -1.17 2.77 2.68", "Cl 2.09 2.50 2.67"], "nearest_atoms_of_the_slab": ["W 0.00 0.00 0.00", "W 1.86 2.67 0.04", "W -0.93 2.67 0.04", "W 2.75 0.03 -0.03", "W 4.59 2.63 -0.04", "W -3.66 2.63 -0.04", "W -1.83 5.24 -0.04", "W -2.75 0.05 -0.04", "W 0.92 5.25 -0.04", "W 0.91 1.35 -2.18"]}}, "as_the_other_functionals_relaxed_it": {"rev-vdW-DF2": {"lattice_longer_by_percent": 0.3, "bond_from_its_Si_to_W_ang": 2.43}, "vdW-DF2": {"lattice_longer_by_percent": 2.7, "bond_from_its_Si_to_W_ang": 2.48}}, "orbital_levels_from_the_vacuum_eV": {"about": "An empty level within 1.2 eV of the vacuum is left out.", "r²SCAN+rVV10": {"free_adsorbate": {"highest_filled": -6.88, "lowest_empty": -3.58}}}, "runs_below": "They are those on the slab with its adsorbate, and any that ran out of memory. The references' had like inputs, and are left out with their warnings. The first steps were stopped after six on purpose, which the DFT code can call a failure.", "run_times": ["relaxations with a learned potential, and not DFT (67 atoms): 16 s on one shared H100.", "search for poses with the learned potential PET-MAD-S 1.6.0 and D3 (67 atoms): 241 s on 16 vCPUs (Intel Xeon).", "r²SCAN+rVV10 first steps from several poses in the DFT code, 4 runs (67 atoms): 477 to 1,728 s each on 8 vCPUs (AMD EPYC, Intel Xeon).", "r²SCAN+rVV10 relaxation (67 atoms): 253 s on 8 vCPUs (AMD EPYC).", "r²SCAN+rVV10 forces at displaced structures, for vibrations, in the DFT code (67 atoms): 4,006 s on 8 vCPUs (AMD EPYC).", "run in the DFT code that needed more memory, 2 runs: 329 to 537 s each on 8 vCPUs (AMD EPYC).", "r²SCAN+rVV10 single point (67 atoms): 297 s on 16 vCPUs (AMD EPYC).", "r²SCAN+rVV10 single point (67 atoms): 429 s on 8 vCPUs (AMD EPYC).", "rev-vdW-DF2 relaxation, 2 runs (67 atoms): 219 to 434 s each on 8 vCPUs (AMD EPYC, Intel Xeon).", "rev-vdW-DF2 single point, 2 runs (67 atoms): 99 to 117 s each on 8 vCPUs (AMD EPYC).", "vdW-DF2 relaxation, 2 runs (67 atoms): 299 to 353 s each on 8 vCPUs (AMD EPYC, Intel Xeon).", "vdW-DF2 single point, 2 runs (67 atoms): 161 to 167 s each on 16 vCPUs (Intel Xeon)."]}